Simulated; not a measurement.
{"formula": "Dy2S3", "space_group": "Pnma", "property": "the gap and the moments in a hybrid functional", "method": {"name": "a hybrid functional, starting from the crystal as relaxed in r²SCAN", "program": "dft", "settings": {"hybrid": "r2SCAN0"}, "run_in": "r²SCAN0", "as_run": ["The DFT code calculated the crystal as relaxed in r²SCAN, with no atom moved, in r²SCAN0, which has 25% exact exchange at every range, with the rest of exchange and correlation from r²SCAN."], "in_general": "Bands and any moments are made self-consistent in the hybrid from the ground state's magnetic order, with atoms held and without spin–orbit coupling. The less a crystal screens, the more exact exchange it needs. In our tests against 125 nonmagnetic solids' measured gaps, HSE06 was mostly nearer where PBE0 gave under 5 eV, which averaged 0.5 too wide. PBE0 was nearer above. Beyond 6.5 eV both fell short. The DFT code gives the levels and the moments, and our own scripts find the band edges among them.", "caveats": ["The 4f electrons of Dy are held in the core, so these bands lack their levels, some of which may really lie inside a gap.", "Our PAW files hold the 4f electrons of Dy in the core, as those of a trivalent ion, so its 4f moments and levels are left out unless a method treats that shell by name."]}, "notes": ["The DFT code calculated the crystal as relaxed in r²SCAN, with no atom moved, in r²SCAN0, which has 25% exact exchange at every range, with the rest of exchange and correlation from r²SCAN.", "The 4f electrons of Dy are held in the core, so these bands lack their levels, some of which may really lie inside a gap."], "structure": {"cell": {"a": 7.303, "b": 3.876, "c": 15.158}, "sites": [["Dy", "4c", 0.1392, 0.25, 0.2049], ["Dy", "4c", 0.2661, 0.25, 0.9575], ["S", "4c", 0.0105, 0.25, 0.3927], ["S", "4c", 0.1521, 0.25, 0.7816], ["S", "4c", 0.377, 0.25, 0.5679]], "relaxed_in": "r²SCAN", "starting_structure": "a measured one from the Crystallography Open Database"}, "values": {"band_gap_by_r²SCAN0_in_eV": 2.37}, "notes_on_the_results": {"notes": ["Band gap (r²SCAN0): 2.37 eV, indirect, from a point near k = (0.4, 0, 0) to Γ. The least direct gap is 2.41 eV, at Γ. r²SCAN's own gap is 1.03 eV, and its least direct gap is 1.07 eV. Here k is in the reciprocal axes of the conventional cell."]}, "run_times": {"this_calculation": ["r²SCAN0 single point with band energies (20 atoms, 32 k-points, bands at 4 k-points): 2.0 min on 32 vCPUs (AMD EPYC)."]}}